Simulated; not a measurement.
{"formula": "Rb3PuF6", "space_group": "C2", "property": "magnetic ground state among collinear orders", "method": {"name": "r²SCAN+U (U = 1 eV on Pu)", "program": "dft", "known_error": "Our tests don't give its error for the magnetic order of a compound of Np or Pu, and it can choose the wrong order, or give one to a crystal that really has none."}, "notes": ["The moments are spins alone, and a site's is that within a sphere whose radius is about 0.4 of its atom's shortest bond.", "The values with spin–orbit coupling rest on a further run, with no atom moved and the spins started along c. All the others leave it out. A small change in an actinide's spin doesn't show that the coupling matters little.", "The moments on plutonium are the spins alone, without the orbital moment, which opposes the spin and is usually as large or larger. The real moments on plutonium, and their order, may be quite different, or they may vanish. With five 5f electrons plutonium's real moment is about 1 μB at most, and with six it is zero, so a larger spin here doesn't mean a larger real moment.", "With spin–orbit coupling a gap in r²SCAN+U is usually too narrow, so it needn't be nearer the real one than the gap without."], "caution": "Some of these results are doubtful; see the notes after them.", "structure": {"cell": {"a": 11.655, "b": 6.769, "c": 6.821, "beta": 125.26}, "sites": [["Rb", "2a", 0, 0, 0], ["Rb", "4c", 0.249, 0.9785, 0.7273], ["Pu", "2b", 0, 0.5044, 0.5], ["F", "4c", 0.0719, 0.2628, 0.3616], ["F", "4c", 0.0751, 0.7204, 0.3397], ["F", "4c", 0.2206, 0.5719, 0.8458]], "relaxed_in": "r²SCAN+U (U = 1 eV on Pu)", "starting_structure": "a calculated one from the Alexandria database"}, "values": {"magnetic_order": "ferromagnetic", "kind_of_order_is_decided_in_this_method": false, "net_moment_μB_per_formula_unit": 5.0, "magnetisation_T": 0.27, "site_moments_μB": {"Pu": 4.37}, "with_spin_orbit": {"sizes_of_spin_moments_μB": {"Pu": 4.22}, "net_spin_moment_μB_per_formula_unit": 4.86}, "without_it_on_the_same_k_points": {"sizes_of_spin_moments_μB": {"Pu": 4.37}, "net_spin_moment_μB_per_formula_unit": 5.0}, "list_of_orders": [{"order": "parallel spins", "energy_meV_per_magnetic_atom": 0}, {"order": "spins opposed in half of the Pu–Pu pairs at 6.74 Å, half at 6.79 Å and all at 6.82 Å", "energy_meV_per_magnetic_atom": 0.1}, {"order": "spins opposed in none of the Pu–Pu pairs at 6.74 Å, all at 6.79 Å and all at 6.82 Å", "energy_meV_per_magnetic_atom": 0.1}, {"order": "spins opposed in half of the Pu–Pu pairs at 6.74 Å, half at 6.79 Å and none at 6.82 Å", "energy_meV_per_magnetic_atom": 0.1}, {"order": "spins opposed in all of the Pu–Pu pairs at 6.74 Å, none at 6.79 Å and all at 6.82 Å", "energy_meV_per_magnetic_atom": 0.1}]}, "ground_state": {"method": "r²SCAN+U", "program": "dft", "energy_above_hull_meV_per_atom": 37}, "notes_on_the_results": {"notes": ["By their coarse meshes of k-points, the list's energies can be several meV off.", "The lowest orders that were compared lie within 1 meV per magnetic atom of each other, so in this method the crystal would order only below about 10 K, if at all, unless other pairs of spins couple more strongly.", "Another structure of this formula, one from Alexandria in space group P2_1/c, lies 5 meV per atom below the crystal.", "The magnetic order is undecided, since the lowest states are too close to rank with confidence. One of them has opposed spins and no net moment, and the values are for another.", "This is the lowest state found from six collinear starts. The list's distances and energies, per Pu, are from rougher runs with fewer k-points, on the structure relaxed from parallel spins. With the full k-points, and relaxed only where that promised a gain, the best other state lies within 0.1 meV per Pu of it. The gap depends on the order: in r²SCAN+U and on the same k-points, another state, with opposed spins and no net moment, has a gap that is 0.06 eV wider. The list leaves out further states, from +0.2 up.", "The electrons with a U may settle in several states, and this is the lowest that a search found in this cell. A run that starts from free atoms' orbitals, with high parallel spins, ends instead in another insulating state. That lies 3 meV per atom above the lowest state that a search of the orbitals finds, with both on a starting guess that a learned potential had relaxed and DFT hadn't."]}}